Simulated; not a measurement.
{"formula": "NaTl2MnCl6", "space_group": "I4/m", "property": "relaxed structure and formation energy", "method": {"name": "r²SCAN+U+rVV10 (U = 1.7 eV on Mn)", "program": "our DFT code", "known_error": "On oxides and halides with a U in our tests, it missed measured formation enthalpies by 0.03 eV per atom and volumes by 2% on average. Its competing phases and elements may have used any of our builds. Put on one zero, their energies agreed within 0.13 meV per atom in nine of ten, but about one magnetic run in fifty ended in another state."}, "notes": ["A learned potential took the relaxation's first steps, and DFT finished it. No distortion of lower symmetry was looked for, except any that an order of spins or orbitals brings, so the crystal may be unstable against one.", "The values with spin–orbit coupling rest on a further run, with no atom moved and the spins started along c. All the others leave it out. In our tests on six compounds, our DFT code and VASP differed by 0.01 eV per atom on average in the coupling's effect on the formation energy.", "The hull is built from a list of measured and predicted phases of these elements, in the same method. Most of those were relaxed by a learned potential and then loosely by DFT, which in a few left the potential's cell as it was.", "The energies of the metals with a U, and of O₂, F₂ and Cl₂, each have a shift that is fitted to measured formation enthalpies.", "A label such as Cl1 counts that element's sites, in the structure's order.", "The formation energy is relative to bcc Na, hcp Tl, Mn's fitted energy and Cl₂'s fitted energy.", "Our list of phases has no other structure of this formula, so none was compared.", "In our tests on five chlorides and bromides, the gap in r²SCAN with a U was up to 1.5 eV too narrow.", "r²SCAN+U+rVV10 can choose the wrong magnetic order, or give one to a crystal that really has none."], "caution": "Some of these results are doubtful; see the notes after them.", "values": {"formation_energy_eV_per_atom": -1.404, "energy_above_hull_meV_per_atom": 49, "band_gap_eV": 0.72, "gap_is_direct": false, "least_direct_gap_eV": 0.81, "density_g_per_cm3": 4.62, "volume_Å3_per_atom": 25.14, "magnetic_order": "ferromagnetic", "kind_of_order_is_decided_in_this_method": true, "net_moment_μB_per_formula_unit": 4.0, "formation_energy_with_spin_orbit_eV_per_atom": -1.366, "band_gap_with_spin_orbit_eV": 0.73, "dimensions_of_bonding": 3, "is_polar": false, "nearest_neighbours_Å": {"Mn–Cl": 2.3, "Na–Cl": 2.68, "Tl–Cl": 3.27}, "neighbours": {"Na": "6 Cl (4 at 2.68 and 2 at 2.72 Å) [NaCl₆ octahedron]", "Tl": "8 Cl (4 at 3.27 and 4 at 3.43 Å) [4 more Cl at 4.00 Å]", "Mn": "6 Cl (4 at 2.30 and 2 at 2.61 Å) [MnCl₆ octahedron, uneven bonds]", "Cl1": "1 Mn at 2.61 Å, 1 Na at 2.72 Å and 4 Tl at 3.43 Å", "Cl2": "1 Mn at 2.30 Å, 1 Na at 2.68 Å and 2 Tl at 3.27 Å"}, "lowest_mixture_of_other_formulas": [{"formula": "TlMnCl3", "space_group": "Pnma", "share_of_atoms": 0.5, "formation_energy_eV_per_atom": -1.48, "structure_is_from": "the Materials Project"}, {"formula": "Na3TlCl6", "space_group": "P-31c", "share_of_atoms": 0.333, "formation_energy_eV_per_atom": -1.598, "structure_is_by_analogy": true}, {"formula": "Tl2Cl3", "space_group": "Pnma", "share_of_atoms": 0.167, "formation_energy_eV_per_atom": -1.08, "structure_is_from": "the Materials Project"}], "energy_above_that_mixture_meV_per_atom": 49}, "structure": {"cell": {"a": 6.866, "c": 10.667}, "sites": [["Na", "2a", 0, 0, 0], ["Tl", "4d", 0, 0.5, 0.25], ["Mn", "2b", 0, 0, 0.5], ["Cl", "4e", 0, 0, 0.255], ["Cl", "8h", 0.2135, 0.3267, 0]], "relaxed_in": "r²SCAN+U+rVV10 (U = 1.7 eV on Mn)", "before_relaxation": {"source": "a calculated one from the Open Quantum Materials Database", "space_group": "I4/m", "cell": {"a": 6.96, "c": 10.82}, "sites": [["Na", "2a", 0, 0, 0], ["Tl", "4d", 0, 0.5, 0.25], ["Mn", "2b", 0, 0, 0.5], ["Cl", "4e", 0, 0, 0.2549], ["Cl", "8h", 0.219, 0.3296, 0]]}}, "notes_on_the_results": {"notes": ["Through its 6 Cl, Na shares edges with 8 Tl, and corners with 6 Mn. Through its 8 Cl, Tl shares edges with 4 Na, 6 Tl and 4 Mn, and corners with 4 Tl. Through its 6 Cl, Mn shares edges with 8 Tl, and corners with 6 Na.", "Occupations of the d shells' natural orbitals, out of 1 for each spin, with U = 1.7 eV on Mn: Mn, majority 1.00 × 3, 0.99, 0.59 and minority 0.25, 0.15, 0.07, 0.05 × 2.", "The electrons with a U may settle in several states, and this is the lowest that a search found in this cell.", "The band gap is indirect, from Γ to the zone-boundary point k = (0.5, 0.5, 0.5). Both edges of the gap belong to the majority spin. The least direct gap within one spin lies at a point near k = (0.5, 0.5, 0.33). Here k is in the reciprocal axes of the conventional cell."]}, "run_times": {"relaxation_and_ground_state": ["The learned potential PET-OMat, first guess at the structure, which DFT may not use (10 atoms): 10 s on 4 vCPUs (AMD EPYC).", "Our DFT code, r²SCAN+U+rVV10 single point, 5 runs (10 atoms, spin-polarised): from 10 s (3×3×3 k-mesh, light settings) to 20 s (4×4×4 k-mesh) on 4 vCPUs (Intel Xeon), summing to 70 s.", "Our DFT code, r²SCAN+U+rVV10 single point, 5 runs (spin-polarised): from 11 s to 24 s (both of those: 20 atoms, 32 k-points, light settings) on 16 vCPUs (Intel Xeon), summing to 87 s.", "Our DFT code, r²SCAN+U+rVV10 search for the lowest filling of the orbitals, 2 runs (10 atoms, 16 k-points, spin-polarised, light settings): 10 to 31 s each on 4 vCPUs (Intel Xeon).", "Our DFT code, r²SCAN+U+rVV10 relaxation, 5 runs (spin-polarised): from 11 s (10 atoms, 144 k-points, 2 steps) to 52 s (20 atoms, 128 k-points, 2 steps) on 16 vCPUs, summing to 2.4 min.", "Our DFT code, r²SCAN+U+rVV10 single point with band energies, 2 runs (10 atoms, 256 k-points, spin-polarised): 18 s (bands at 17 k-points) and 24 s (bands at 80 k-points) on 16 vCPUs (Intel Xeon).", "Our DFT code, r²SCAN+U+rVV10 single point with band energies (10 atoms, 4×4×4 k-mesh, bands at 15 k-points, spin-polarised): 24 s on 4 vCPUs (Intel Xeon).", "Our DFT code, r²SCAN+U+rVV10+SOC single point with band energies (10 atoms, 4×4×4 k-mesh, bands at 15 k-points): 24 s on 16 vCPUs (Intel Xeon).", "Together these used 88 vCPU-minutes."]}}